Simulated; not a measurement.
{"formula": "CaZn5", "space_group": "P6/mmm", "property": "surface energy and work function", "of": {"face": "(1 0 -1 1)", "termination": "half a plane of Zn, with Zn at 0.52 Å and CaZn2 at 1.54 Å beneath it as cut"}, "method": {"name": "r²SCAN on a slab", "program": "dft", "known_error": "In our r²SCAN tests, work functions were 0.2 eV too low on average and up to 0.7 (37 faces of 16 crystals), and five elements' mean surface energies within 21% of measurement; compounds' are untested."}, "notes": ["The surface stress is rough: in our test on one face of a metal, it went from 0.8 to 1.9 N/m with the mesh and the thickness.", "The cut leaves half of one plane on each side, and a face that ends in a whole plane can have very different values.", "The cut breaks 30.3 Zn–Zn (2.59 to 3.07 Å) and 24.2 Ca–Zn (3.07 to 3.38 Å) bonds per nm², for the two new faces together.", "The slab is bare and stoichiometric. A learned potential (PET-OMat) chose its cut and starting positions, from which r²SCAN relaxed it. A reconstruction may have been missed, and no other thickness was tried."], "structure": {"cell": {"a": 5.317, "c": 4.169}, "sites": [["Ca", "1a", 0, 0, 0], ["Zn", "2c", "1/3", "2/3", 0], ["Zn", "3g", 0.5, 0, 0.5]], "relaxed_in": "r²SCAN", "starting_structure": "a calculated one from the Materials Project", "slab": {"atoms": 60, "thickness_A": 15.5, "surface_cell": {"a": 6.76, "b": 10.11, "gamma": 75.3}}}, "values": {"surface_energy_J_per_m2": 1.16, "work_function_eV": 4.13, "tensile_surface_stress_averaged_over_directions_N_per_m": 0.8, "outer_atoms_move_out_from_slab_middle_A": {"Zn": -0.16}}, "ground_state": {"method": "r²SCAN", "program": "dft", "energy_above_hull_meV_per_atom": 0, "magnetic_order": "none"}, "notes_on_the_results": {"notes": ["Another cut of this face gives 1.16 J/m², as the mean of its two sides.", "Another cut of this face gives 1.14 J/m², as the mean of its two sides."]}, "run_times": {"this_property": ["The learned potential PET-OMat, first guess at the structure, which DFT may not use (6 atoms): 11 s on 4 vCPUs (AMD EPYC).", "The learned potential PET-OMat, screening and relaxations of candidate slabs, 4 runs (at most 112 atoms): from 30 s (1 face) to 2.6 min (12 faces) on 16 vCPUs, summing to 5.0 min.", "r²SCAN relaxation in a fixed cell, 7 runs (cell with vacuum): from 18 s (24 atoms, 49 k-points, 4 steps) to 2.5 min (60 atoms, 24 k-points, 4 steps) on 16 vCPUs (AMD EPYC), summing to 7.1 min.", "r²SCAN single point, 9 runs: from 15 s (24 atoms, 121 k-points, cell with vacuum) to 3.3 min (60 atoms, 48 k-points, cell with vacuum) on 16 vCPUs (AMD EPYC), summing to 10 min.", "r²SCAN single point, 3 runs (6 atoms): from 16 s (1,936 k-points) to 53 s (2,541 k-points) on 4 vCPUs (AMD EPYC), summing to 1.8 min.", "Together these used 6.1 vCPU-hours.", "These runs were for 7 cuts of its faces together."]}}